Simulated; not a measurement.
{"formula": "Ni2Pt4Cu5", "space_group": "P2/m", "property": "orbital make-up of the electronic states", "method": {"name": "r²SCAN, with Löwdin's projections of the states", "program": "our DFT code", "known_error": "In our tests on 61 crystals, our DFT code and VASP agreed within 0.05 eV on a centre and 1 point on a share nine times in ten, but another choice of orbitals often changes a share by 10 to 60% of itself, and typically moves a centre by 0.1 eV, or by 0.3 for an early metal's d and 0.7 for a metal's p."}, "notes": ["Our DFT code projects the states on free atoms' orbitals, made orthogonal by Löwdin's method, and our own script averages over energy, so counts and shares are approximate.", "A shell's centre is the mean energy of the middle 80% of its filled states, over all its element's atoms, and its marks are the means around their 10% and 90% points. Its count includes its share of the bonds, so a formally empty shell has one too.", "Energies are from the Fermi level, and states are counted down to −12 eV. A shell may have gaps between its marks, so its centre is a mean and needn't be a level. Weight in a distant band can pull a mark far out, and the centre too.", "Densities of states are of both spins, and are converged to about 5%, except beside narrow peaks and in dips. Those at the Fermi level are averaged over about 0.1 eV, so beside a steep edge they take in its tail.", "The rest of the states lies in shells that aren't named, such as most elements' outer s, or in no orbital, as between the atoms. Most metals' empty p shells aren't projected on, so their neighbours' counts and shares take in part of that weight.", "These states are calculated without spin–orbit coupling, which would split Pt 5d.", "The remaining notes are on the crystal's structure and ground state.", "r²SCAN can give a metal moments that are too large, or that the real one lacks, and can choose the wrong order."], "structure": {"cell": {"a": 6.402, "b": 2.67, "c": 8.421, "beta": 94.15}, "sites": [["Ni", "2m", 0.4453, 0, 0.3667], ["Pt", "2n", 0.2112, 0.5, 0.5597], ["Pt", "2n", 0.3313, 0.5, 0.1063], ["Cu", "1a", 0, 0, 0], ["Cu", "2m", 0.07, 0, 0.2901], ["Cu", "2m", 0.3014, 0, 0.8349]], "relaxed_in": "r²SCAN", "starting_structure": "a calculated one from the Alexandria database"}, "values": {"filled_shells": {"Ni 3d": {"electrons_per_atom": 8.7, "centre_eV": -2.16, "lower_mark_eV": -4.5, "upper_mark_eV": -0.6}, "Pt 5d": {"electrons_per_atom": 9.1, "centre_eV": -3.35, "lower_mark_eV": -5.7, "upper_mark_eV": -0.8}, "Cu 3d": {"electrons_per_atom": 9.8, "centre_eV": -2.54, "lower_mark_eV": -4.3, "upper_mark_eV": -1.2}}, "states_at_the_fermi_level_per_eV_per_atom": 0.63, "mean_states_per_eV_per_atom_in_ranges_from_the_fermi_level": {"−1.5 to 0 eV": 1.46, "−0.3 to 0 eV": 0.7, "0 to 0.3 eV": 0.6, "0 to 1.5 eV": 0.4}, "shares_at_the_fermi_level_percent": {"Pt 5d": 35, "Ni 3d": 31, "Cu 3d": 14, "the rest": 20}, "states_at_the_fermi_level_per_eV_per_atom_of_its_element": {"Ni 3d": 1.07, "Pt 5d": 0.6, "Cu 3d": 0.2}}, "ground_state": {"method": "r²SCAN", "program": "our DFT code", "energy_above_hull_meV_per_atom": 88, "magnetic_order": "antiferromagnetic"}, "notes_on_the_results": {"notes": ["Within 1.5 eV of the Fermi level the density of states, per eV and atom and averaged over about 0.1 eV, is highest (1.91) at −1.15 eV. Within 1.5 eV of the Fermi level it is lowest (0.27) at the upper end of that range."]}, "run_times": {"this_property": ["Our DFT code, r²SCAN single point with density of states (22 atoms, 208 k-points, 1,176-point k-mesh for the density of states, spin-polarised): 7.3 min on 16 vCPUs (Intel Xeon)."]}}